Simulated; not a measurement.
{"formula": "Y5Sb4Te", "space_group": "Immm", "property": "Bader charges", "method": {"name": "r²SCAN+rVV10, with Bader's analysis of the density", "program": "our DFT code", "known_error": "In our tests on over 100 crystals, our DFT code's and VASP's mean charges of an element differed by 0.01 e in the median, and by about 0.3 e at most, in perchlorates, where our DFT code's match a calculation with all the electrons."}, "notes": ["A Bader charge is not an oxidation state: in a salt it's usually smaller, and in an alloy it also counts how the atoms share the space.", "Our own script averages the atoms' charges, and gives any maximum of the density on a bond between two like atoms of a non-metal or metalloid to those atoms.", "Electrons between the atoms, as in an electride, count as an atom's unless the density has a maximum there.", "The values leave out spin–orbit coupling."], "structure": {"cell": {"a": 4.369, "b": 6.173, "c": 21.838}, "sites": [["Y", "2a", 0, 0, 0], ["Y", "4i", 0, 0, 0.1994], ["Y", "4i", 0, 0, 0.3955], ["Sb", "4j", 0.5, 0, 0.0989], ["Sb", "4j", 0.5, 0, 0.2993], ["Te", "2d", 0.5, 0, 0.5]], "relaxed_in": "r²SCAN+rVV10", "starting_structure": "a calculated one from the Alexandria database"}, "values": {"mean_charges_e": {"Y": 1.73, "Sb": -1.8, "Te": -1.45}, "mean_basin_volumes_Å3": {"Y": 16.9, "Sb": 42.2, "Te": 41.3}}, "ground_state": {"method": "r²SCAN+rVV10", "program": "our DFT code", "energy_above_hull_meV_per_atom": 3, "magnetic_order": "none"}, "run_times": {"this_property": ["Our DFT code, r²SCAN+rVV10 single point with Bader charges (10 atoms, 336 k-points): 14 s on 16 vCPUs (AMD EPYC)."]}}